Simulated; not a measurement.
{"fragment": "CH2C(O)CHNCH", "formula": "C4H4NO", "face": "Cu(111)", "about": "Part of a network of reactions for the thermal atomic layer deposition of Cu on itself. The slab was cut from the crystal at rev-vdW-DF2's lattice (a = 3.608 Å), and is 6.2 Å thick, with its lowest 50% of atoms held. In rev-vdW-DF2's tests of this slab with Cl, CO and an adatom, a finer k-mesh than the energies' moved an energy of adsorption by up to 0.02 eV (1.4%), a wider cell (where the site was the same) by 0.03 eV (2.2%), and more held layers by 0.04 eV (3.0%), where the percentages are of those energies' mean size.", "method": "Plane-wave PAW DFT. rev-vdW-DF2 made the structures and vibrations, from starts that learned potentials proposed, and r²SCAN+rVV10, optB88-vdW and RPBE are single points on those structures. optB88-vdW is close kin to rev-vdW-DF2, so their agreement shows little, and RPBE has no dispersion, so it binds large fragments too weakly. A star marks what is adsorbed. Each fragment is alone in its cell on a clean face, where a film that grows is crowded and rough. Energies are electronic, with no zero-point energy unless they say so. The slab is Cu64, with its lowest 32 atoms held, in a cell of 0.90 nm² by 22.5 Å, with a dipole correction. Its k-mesh is 2×2 shifted for structures and 4×4 shifted for energies, which are extrapolated from a Gaussian smearing of 0.2 eV. Each energy had a search for lower electronic states. rev-vdW-DF2's also tested for a magnet, and the other methods have spin only where it found one. Free molecules and solids were relaxed in rev-vdW-DF2 too, in cells and meshes of their own, and each method has one cutoff for them and the slab. Atoms count as bonded within 1.22 times the sum of their covalent radii plus 0.1 Å, and hollows of different stacking aren't told apart. Wavenumbers are with the slab held still, so by the reduced mass the stretch of a bond to one of its atoms is too low, by up to about half where that atom is much the lighter.", "search": "The learned potential PET-MAD relaxed 112 starts, which were made by docking it at random sites. It then tried 96 changes to the lowest. Another learned potential relaxed 144 more starts. DFT relaxed 5 of the proposed structures.", "known_errors": ["Against 9 binding energies of H, O and small molecules on Ru, Rh and Ir, derived from measurements, the mean absolute error was 0.33 eV (29% of the mean size) in rev-vdW-DF2, 0.49 (43%) in r²SCAN+rVV10, 0.33 (29%) in optB88-vdW and 0.29 (25%) in RPBE. In rev-vdW-DF2, all of them were too strong. RPBE's error is mostly that of NH₃ and two alkanes, which it binds too weakly or not at all. In rev-vdW-DF2, 7 differences between them of over 0.2 eV (0.61 on average) were 25% off, and 100% had the right sign. So rev-vdW-DF2 missed our pass mark (0.2 eV and 25%, with differences under 50% off and 85% right in sign). Trends between faces are barely tested. No measured case had a halogen, a precursor or a large ligand, or was on Mo or a compound.", "A random 75 early fragments were searched again, about three times as hard and from another seed. In rev-vdW-DF2 that found a state over 0.1 eV lower (3% of a mean formation energy) in 6 of them, by at most 0.8 eV. The larger ones among them had had about 50 to 65 starts on PET-MAD, where later ones have 112."], "first_starts_that_became_something_else_on_PET-MAD": {"cyclo[C(CH2)CHNCHO]*": 2, "cyclo[C(O)CH2CHNCH]*": 1, "cyclo[C(CH2)(O)CHNCH]*": 1}, "formation_energy_eV": {"reaction": "4 CH4(g) + NH3(g) + H2O(g) → CH2C(O)CHNCH* + 8.5 H2(g)", "rev-vdW-DF2": 6.82, "r²SCAN+rVV10": 7.2, "optB88-vdW": 6.68, "RPBE": 8.87, "range": "2.19 eV, 30% of their mean size (0.52 eV without RPBE)", "signs": "agree"}, "in_rev-vdW-DF2": {"bonded": "C to 1 Cu (×4); O to 1 Cu", "bonds_to_the_slab_Å": {"C1–Cu(s)": [1.97], "C4–Cu(s)": [2.3], "C6–Cu(s)": [2.26], "C7–Cu(s)": [2.13], "O10–Cu(s)": [2.06]}, "own_bonds_Å": {"C1–N3": 1.26, "N3–C4": 1.35, "C4–C6": 1.48, "C6–C7": 1.42, "C6–O10": 1.31}, "bader_charge_e": -0.73, "bader_charges_e": {"C1": 0.54, "N3": -1.25, "C4": 0.38, "C6": 0.64, "C7": -0.17, "O10": -1.11}, "work_function_eV": {"clean": 5.02, "with_it": 4.52}, "d_band_centre_of_the_bonded_atoms_when_clean_eV": -2.44, "largest_move_of_a_slab_atom_Å": 0.17, "wavenumbers_cm-1": "57 92 111 173 189 257 271 334 344 423 459 587 638 701 722 811 824 882 970 1088 1145 1205 1279 1359 1422 1673 2973 3023 3035 3112", "poses_and_their_eV_above_it_on_the_structures_mesh": [["C to 1 Cu (×4); O to 1 Cu", 0.0], ["C to 2 Cu; C to 1 Cu (×2); O to 1 Cu", 0.03], ["C to 1 Cu (×4); O to 2 Cu", 0.05], ["C to 2 Cu; C to 1 Cu (×2); O to 1 Cu", 0.09]], "structure_Å": "C1 0.00 0.00 2.05; H2 0.40 0.78 2.72; N3 -0.41 -1.06 2.58; C4 -0.77 -2.31 2.23; H5 -1.72 -2.66 2.65; C6 0.29 -3.32 2.05; C7 -0.03 -4.70 2.14; H8 -0.99 -4.99 2.56; H9 0.80 -5.38 2.35; O10 1.50 -2.92 1.76; Cu(s) -0.07 0.32 0.11; Cu(s) -1.40 -2.01 0.03; Cu(s) -0.19 -4.27 0.05; Cu(s) 1.29 -1.88 0.00"}, "run_times": ["a search for a fragment's poses with the learned potential PET-MAD (74 atoms): 500 s on 16 vCPUs (AMD EPYC).", "relaxations with a learned potential, and not DFT (74 atoms): 24 s on one shared H100.", "rev-vdW-DF2 relaxation of a slab, 6 runs (64 to 74 atoms): 33 to 674 s each on 16 vCPUs (AMD EPYC, Intel Xeon).", "rev-vdW-DF2 single point on a slab, with a search for lower electronic states, 4 runs (64 to 74 atoms): 61 to 503 s each on 16 vCPUs (AMD EPYC, Intel Xeon).", "r²SCAN+rVV10 single point on a slab, with a search for lower electronic states, 2 runs (64 to 74 atoms): 156 to 351 s each on 16 vCPUs (AMD EPYC, Intel Xeon).", "optB88-vdW single point on a slab, with a search for lower electronic states, 2 runs (64 to 74 atoms): 51 to 60 s each on 16 vCPUs (AMD EPYC).", "RPBE single point on a slab, with a search for lower electronic states, 2 runs (64 to 74 atoms): 42 to 71 s each on 16 vCPUs (AMD EPYC, Intel Xeon).", "rev-vdW-DF2 force constants of an adsorbate by finite differences in the DFT code, 2 runs (74 atoms): 436 to 1,108 s each on 16 vCPUs (AMD EPYC, Intel Xeon)."]}